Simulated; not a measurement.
{"formula": "LiNpN2", "space_group": "I4_1/amd", "property": "magnetic ground state among collinear orders", "method": {"name": "r²SCAN", "program": "dft", "known_error": "On compounds of Ce, Yb and the actinides in our tests, it told rightly whether a magnet has a net moment or is an antiferromagnet in 29 of 41, and gave moments to 30 of 43 that have no magnetic order."}, "notes": ["The moments are spins alone, and a site's is that within a sphere whose radius is about 0.4 of its atom's shortest bond.", "The values with spin–orbit coupling rest on a further run, with no atom moved and the spins started along c. All the others leave it out. A small change in an actinide's spin doesn't show that the coupling matters little.", "The polarisation is averaged over about 0.1 eV.", "A partly filled 5f shell has several states in r²SCAN, and a calculation can end in one that is up to 0.1 eV per atom above the lowest, with another gap and another ranking of the magnetic orders. In our tests, r²SCAN's volumes for metals with moments on uranium, plutonium or americium ran from 6% too small to 15% too large.", "The moments on neptunium are the spins alone, without the orbital moment, which opposes the spin and is usually as large or larger. The real moments on neptunium, and their order, may be quite different, and in many such metals they vanish.", "The fillings of the 5f orbitals in these states weren't compared, so some of the difference between them may not be a coupling of the spins.", "r²SCAN can give a metal moments that are too large, or that the real one lacks, and can choose the wrong order."], "caution": "Some of these results are doubtful; see the notes after them.", "structure": {"origin_choice": 2, "cell": {"a": 4.373, "c": 10.879}, "sites": [["Li", "4a", 0, 0.75, 0.125], ["Np", "4b", 0, 0.25, 0.375], ["N", "8e", 0, 0.25, 0.1673]], "relaxed_in": "r²SCAN", "starting_structure": "a calculated one, made by putting other elements into a structure from the Materials Project or the Crystallography Open Database and relaxing it with the learned potential PET-OMat"}, "values": {"magnetic_order": "ferromagnetic", "kind_of_order_is_decided_in_this_method": true, "net_moment_μB_per_formula_unit": 2.0, "magnetisation_T": 0.45, "site_moments_μB": {"Np": 1.97, "N": -0.19}, "spin_polarisation_at_fermi_level_percent": 100, "whole_band_gap_of_the_insulating_spin_eV": 2.06, "with_spin_orbit": {"sizes_of_spin_moments_μB": {"Np": 1.77, "N": 0.16}, "net_spin_moment_μB_per_formula_unit": 1.84}, "without_it_on_the_same_k_points": {"sizes_of_spin_moments_μB": {"Np": 1.97, "N": 0.19}, "net_spin_moment_μB_per_formula_unit": 2.0}, "list_of_orders": [{"order": "parallel spins", "energy_meV_per_magnetic_atom": 0}, {"order": "spins opposed in 1/4 of the Np–Np pairs at 3.49 Å, half at 4.37 Å and 3/4 at 5.60 Å", "energy_meV_per_magnetic_atom": 39}, {"order": "spins opposed in 1/4 of the Np–Np pairs at 3.49 Å, half at 4.37 Å and half at 5.60 Å", "energy_meV_per_magnetic_atom": 43}, {"order": "spins opposed in half of the Np–Np pairs at 3.49 Å, all at 4.37 Å and half at 5.60 Å", "energy_meV_per_magnetic_atom": 50}]}, "ground_state": {"method": "r²SCAN", "program": "dft", "energy_above_hull_meV_per_atom": 3}, "notes_on_the_results": {"notes": ["By their coarse meshes of k-points, the list's energies can be several meV off.", "The pairs that N bridges at over 140° are Np–N–Np at 4.37 Å (156°).", "This is the lowest state found from eight collinear starts. The list's distances and energies, per Np, are from rougher runs with fewer k-points, on the structure relaxed from parallel spins. With the two compared states relaxed and with the full k-points, the best other state lies 36 meV per Np higher. The list leaves out further states, from +137 up.", "It is a half-metal, with its gap in the minority spin. DFT can miss strong correlation in the 5f bands of neptunium, so the real states at the Fermi level may be quite different."]}}